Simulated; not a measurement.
{"material": "amorphous Nb₀.₇Tm₀.₃O₂.₂ on Si", "family": "amorphous insulators on silicon, germanium and other cubic channels", "design": {"channel": "Si", "host": "Nb", "guest": "Tm", "share": 0.3, "nitrogen": 0}, "what": "one periodic stack of amorphous Nb₀.₇Tm₀.₃O₂.₂ and Si(001), with two interfaces", "formula": "Nb24Tm10O91Si88", "method": "A stack is periodic, with two abrupt interfaces on Si(001), and has no native oxide, interlayer, hydrogen or fixed charge. The insulator has just enough extra anions to take the electrons of the faces' cut bonds. The insulator was melted and quenched between the faces by the learned potential PET-MAD, with every mass set to 25 u, under restraints that keep the channel whole, its back bonds free of anions, the anions apart and the film unpolarised. Then r²SCAN relaxed it for up to about eight steps at one k-point, with the channel's inner planes held, and lined up the two sides by the potentials at their atoms. The insulator's edges are medians over 6 cells of the glass alone, which PET-MAD quenched and r²SCAN relaxed. They are from PBE0 with 1/ε∞ of exact exchange, in one snapshot of PET-MAD's zero-point and 300 K vibrations. The channel's edges are HSE06's at r²SCAN's lattice, with the valence edge raised as spin–orbit coupling raises r²SCAN's. The code is our DFT code, but for the channel's lattice and spin–orbit shift and the glass's ε∞, which are VASP's.", "check_against_measurements": {"summary": "This method failed its check, against internal photoemission from one group on 12 channels and photoemission from seven groups on silicon. Between channels, a change in the insulator's conduction edge over the channel's valence edge was 0.68 eV off (root mean square), where 0.5 was allowed and predicting no change gives 0.70. A change of insulator was 0.69 eV off for electrons, against 0.64, and 0.87 for holes, against 0.92. Without silica, both were about twice as far off as predicting no change. Against internal photoemission, the conduction edges of insulators other than silica lay 0.5 eV too low on silicon, on average, and 0.5 eV too high on germanium. Barriers for holes were 0.7 eV too high on average, and Al₂O₃'s and HfO₂'s on silicon 0.9 to 2.3 eV too high. Nine of the alloy channels weren't compared, SiGe among them. The channel's gap, which the barrier for electrons subtracts, is unchecked, as are the density, the permittivity and the bonds.", "properties": {}}, "known_limit": "Where our DFT code holds a lanthanide's 4f shell in the core, it uses pslibrary's PAW files with an added f projector. That projector was set by agreement with VASP, so a repeat in VASP isn't wholly independent.", "caveats": ["The potential feels no long-range field, and it sets where the ions near the interface end up, and so the interface's dipole. Melting eight pairs again in r²SCAN moved their mean barriers by up to 0.7 eV, and the standard errors leave that out.", "A stack has a gap if r²SCAN gives it over 0.3 eV at its one k-point. The others are averaged in, and the mean is unsound if they are the majority.", "The learned potential treated Tm as Lu. DFT has Tm with its 4f shell in the core, so the edges leave out any 4f levels.", "By our own rule, a cell is partly crystallised if its cations' strongest Bragg peak is over half a perfect crystal's. Glassy ones have 0.15 to 0.4 of it, and some lie between.", "The hybrid's gaps of these glasses can miss those of real films by about 2 eV either way. Silica's is 9.9 eV against a measured 8.9 (Afanas'ev and Stesmans, 2000)."], "this_stack": {"electron_barrier_ev": null, "hole_barrier_ev": null, "r2scan_gap_at_one_k_point_ev": 0.214}, "mean_of_all_stacks": {"electron_barrier_ev": null, "hole_barrier_ev": null, "percent_with_a_gap": 40.0}, "partly_crystallised": false, "strongest_bragg_peak_of_the_cations": 0.259, "mean_atom_of_the_channel_faces": {"bonds_to_insulator_anions": 2.0, "bonds_to_insulator_cations": 0.0, "bonds_along_the_face": 0.0, "share_with_under_four_bonds": 0.0}, "largest_force_left_ev_angstrom": 0.116, "quench_ps": 13.8, "structure_from_learned_potential": {"lattice_angstrom": [[10.88, 0.0, 0.0], [0.0, 10.88, 0.0], [0.0, 0.0, 32.204]], "sites_fractional": [["Si", 0.9694, 0.9758, 0.423], ["Si", 0.2776, 0.2779, 0.4256], ["Si", 0.0183, 0.5277, 0.4237], ["Si", 0.2296, 0.7253, 0.4216], ["Si", 0.5277, 0.0209, 0.4211], ["Si", 0.7266, 0.2308, 0.4239], ["Si", 0.4699, 0.4968, 0.4221], ["Si", 0.7543, 0.7807, 0.423], ["Si", 0.1253, 0.3771, 0.383], ["Si", 0.3766, 0.1295, 0.3826], ["Si", 0.1208, 0.8745, 0.3822], ["Si", 0.3663, 0.6252, 0.376], ["Si", 0.6218, 0.3814, 0.3838], ["Si", 0.8707, 0.1251, 0.3809], ["Si", 0.6267, 0.8829, 0.376], ["Si", 0.8687, 0.6305, 0.3832], ["Si", 0.0005, 0.2508, 0.3399], ["Si", 0.2499, 0.0009, 0.3403], ["Si", 0.9978, 0.7496, 0.3388], ["Si", 0.2448, 0.4958, 0.3365], ["Si", 0.5013, 0.2529, 0.3391], ["Si", 0.7533, 0.0042, 0.3357], ["Si", 0.4992, 0.7511, 0.3374], ["Si", 0.7497, 0.5008, 0.34], ["Si", 0.125, 0.125, 0.2956], ["Si", 0.375, 0.375, 0.2956], ["Si", 0.125, 0.625, 0.2956], ["Si", 0.375, 0.875, 0.2956], ["Si", 0.625, 0.125, 0.2956], ["Si", 0.875, 0.375, 0.2956], ["Si", 0.625, 0.625, 0.2956], ["Si", 0.875, 0.875, 0.2956], ["Si", 0.0, 0.0, 0.2534], ["Si", 0.25, 0.25, 0.2534], ["Si", 0.0, 0.5, 0.2534], ["Si", 0.25, 0.75, 0.2534], ["Si", 0.5, 0.0, 0.2534], ["Si", 0.75, 0.25, 0.2534], ["Si", 0.5, 0.5, 0.2534], ["Si", 0.75, 0.75, 0.2534], ["Si", 0.125, 0.375, 0.2111], ["Si", 0.375, 0.125, 0.2111], ["Si", 0.125, 0.875, 0.2111], ["Si", 0.375, 0.625, 0.2111], ["Si", 0.625, 0.375, 0.2111], ["Si", 0.875, 0.125, 0.2111], ["Si", 0.625, 0.875, 0.2111], ["Si", 0.875, 0.625, 0.2111], ["Si", 0.0, 0.25, 0.1689], ["Si", 0.25, 0.0, 0.1689], ["Si", 0.0, 0.75, 0.1689], ["Si", 0.25, 0.5, 0.1689], ["Si", 0.5, 0.25, 0.1689], ["Si", 0.75, 0.0, 0.1689], ["Si", 0.5, 0.75, 0.1689], ["Si", 0.75, 0.5, 0.1689], ["Si", 0.125, 0.125, 0.1267], ["Si", 0.375, 0.375, 0.1267], ["Si", 0.125, 0.625, 0.1267], ["Si", 0.375, 0.875, 0.1267], ["Si", 0.625, 0.125, 0.1267], ["Si", 0.875, 0.375, 0.1267], ["Si", 0.625, 0.625, 0.1267], ["Si", 0.875, 0.875, 0.1267], ["Si", 0.0015, 0.9975, 0.0838], ["Si", 0.2487, 0.25, 0.0823], ["Si", 0.0061, 0.4942, 0.0844], ["Si", 0.2493, 0.747, 0.0848], ["Si", 0.5009, 0.999, 0.0839], ["Si", 0.7524, 0.2476, 0.087], ["Si", 0.4991, 0.5002, 0.0845], ["Si", 0.7519, 0.7484, 0.0835], ["Si", 0.125, 0.3719, 0.0375], ["Si", 0.3721, 0.1211, 0.0409], ["Si", 0.1168, 0.862, 0.0419], ["Si", 0.3733, 0.6223, 0.042], ["Si", 0.6262, 0.3693, 0.0464], ["Si", 0.8781, 0.1291, 0.0441], ["Si", 0.6267, 0.8721, 0.041], ["Si", 0.8788, 0.6174, 0.0439], ["Si", 0.9693, 0.2711, 0.9973], ["Si", 0.2633, 0.967, 0.004], ["Si", 0.0161, 0.713, 0.9975], ["Si", 0.2358, 0.5177, 0.9971], ["Si", 0.5255, 0.2284, 0.0038], ["Si", 0.7358, 0.0244, 0.0039], ["Si", 0.475, 0.7689, 0.001], ["Si", 0.7653, 0.4759, 0.0054], ["O", 0.9551, 0.4751, 0.4659], ["O", 0.2942, 0.6902, 0.6114], ["O", 0.686, 0.3087, 0.8197], ["O", 0.8212, 0.4369, 0.7439], ["O", 0.0069, 0.2028, 0.9535], ["Nb", 0.8736, 0.3809, 0.5081], ["O", 0.1338, 0.7032, 0.5445], ["O", 0.6252, 0.1258, 0.4377], ["O", 0.5654, 0.048, 0.9055], ["O", 0.3035, 0.4724, 0.9545], ["O", 0.5829, 0.6013, 0.8716], ["Nb", 0.1037, 0.3868, 0.8467], ["O", 0.8658, 0.8733, 0.4366], ["O", 0.684, 0.5466, 0.9713], ["Nb", 0.5181, 0.7137, 0.7356], ["O", 0.5285, 0.6803, 0.7928], ["O", 0.9883, 0.0871, 0.611], ["Nb", 0.1784, 0.6194, 0.7824], ["Nb", 0.0124, 0.7168, 0.6809], ["O", 0.2223, 0.7434, 0.8163], ["Nb", 0.4885, 0.7622, 0.4773], ["O", 0.4798, 0.4121, 0.7784], ["O", 0.597, 0.5864, 0.7112], ["O", 0.8109, 0.5674, 0.9046], ["O", 0.9728, 0.2706, 0.6687], ["O", 0.1297, 0.6198, 0.9854], ["O", 0.0448, 0.7014, 0.7538], ["O", 0.2327, 0.2229, 0.4689], ["Nb", 0.1642, 0.1456, 0.9301], ["O", 0.316, 0.6012, 0.7464], ["O", 0.0636, 0.9367, 0.8046], ["O", 0.1747, 0.8067, 0.6794], ["O", 0.4898, 0.1483, 0.8284], ["Nb", 0.9371, 0.8803, 0.7643], ["O", 0.7086, 0.7924, 0.9036], ["O", 0.7819, 0.5571, 0.8165], ["Tm", 0.7451, 0.4878, 0.6837], ["O", 0.2985, 0.007, 0.8211], ["O", 0.1658, 0.9908, 0.5496], ["Nb", 0.2881, 0.6555, 0.6657], ["O", 0.4546, 0.7776, 0.5317], ["O", 0.3781, 0.3858, 0.4365], ["O", 0.6118, 0.8511, 0.7319], ["Tm", 0.3421, 0.402, 0.7258], ["O", 0.4882, 0.9344, 0.4602], ["O", 0.8212, 0.0538, 0.8667], ["O", 0.797, 0.002, 0.9581], ["O", 0.1739, 0.3283, 0.8945], ["O", 0.2437, 0.4883, 0.821], ["O", 0.1479, 0.2245, 0.8164], ["Tm", 0.3187, 0.3687, 0.6159], ["Nb", 0.0579, 0.594, 0.5784], ["Nb", 0.4553, 0.0044, 0.8616], ["Nb", 0.9564, 0.6755, 0.8963], ["O", 0.7391, 0.2615, 0.9111], ["Tm", 0.1113, 0.1359, 0.5061], ["O", 0.9476, 0.74, 0.9535], ["O", 0.6133, 0.1799, 0.7426], ["O", 0.7651, 0.0506, 0.6624], ["Nb", 0.1779, 0.8922, 0.8579], ["O", 0.2805, 0.9377, 0.6169], ["O", 0.0295, 0.5082, 0.7958], ["Nb", 0.8821, 0.5707, 0.7697], ["O", 0.4911, 0.2927, 0.9595], ["O", 0.0979, 0.0413, 0.8782], ["Nb", 0.1603, 0.067, 0.6037], ["O", 0.6656, 0.7558, 0.4632], ["O", 0.9537, 0.8743, 0.7063], ["O", 0.4926, 0.5876, 0.4619], ["Nb", 0.6727, 0.3716, 0.5949], ["Nb", 0.3608, 0.3286, 0.9229], ["Nb", 0.8457, 0.173, 0.6356], ["O", 0.6297, 0.1261, 0.9907], ["O", 0.0379, 0.531, 0.8774], ["Tm", 0.9651, 0.1101, 0.8266], ["O", 0.1738, 0.0774, 0.668], ["O", 0.2716, 0.9772, 0.7386], ["O", 0.9789, 0.2649, 0.526], ["O", 0.2265, 0.212, 0.5879], ["O", 0.7099, 0.5189, 0.619], ["Tm", 0.6219, 0.0272, 0.7046], ["O", 0.8777, 0.626, 0.7028], ["O", 0.149, 0.3788, 0.7346], ["O", 0.3715, 0.8723, 0.9905], ["O", 0.3546, 0.2172, 0.7588], ["O", 0.8657, 0.3769, 0.9866], ["O", 0.5052, 0.3529, 0.5968], ["O", 0.8524, 0.0189, 0.7761], ["O", 0.1903, 0.002, 0.961], ["O", 0.4492, 0.0223, 0.6773], ["O", 0.8177, 0.7572, 0.7754], ["Tm", 0.4416, 0.5312, 0.8291], ["O", 0.1678, 0.4768, 0.595], ["Nb", 0.2392, 0.113, 0.7791], ["O", 0.0892, 0.1351, 0.7442], ["O", 0.4346, 0.3988, 0.8778], ["Nb", 0.5569, 0.256, 0.7896], ["O", 0.7326, 0.3099, 0.6542], ["O", 0.7891, 0.288, 0.4655], ["O", 0.3744, 0.5047, 0.6675], ["O", 0.3288, 0.16, 0.9009], ["O", 0.724, 0.404, 0.5389], ["Nb", 0.7313, 0.0948, 0.9117], ["Nb", 0.1148, 0.2475, 0.6998], ["O", 0.0232, 0.0338, 0.4644], ["Tm", 0.6961, 0.7471, 0.8333], ["O", 0.517, 0.7179, 0.9559], ["Nb", 0.2962, 0.9528, 0.6822], ["O", 0.2696, 0.289, 0.6738], ["O", 0.3297, 0.8961, 0.8859], ["O", 0.1249, 0.6268, 0.4376], ["O", 0.9405, 0.5122, 0.549], ["O", 0.3997, 0.7751, 0.6926], ["O", 0.1123, 0.7755, 0.8918], ["O", 0.9855, 0.6969, 0.6237], ["O", 0.1316, 0.5838, 0.6809], ["O", 0.7693, 0.2108, 0.5862], ["Nb", 0.6478, 0.6512, 0.923], ["O", 0.3125, 0.7664, 0.4616], ["Tm", 0.7856, 0.403, 0.8662], ["Tm", 0.2795, 0.8212, 0.5604], ["O", 0.2435, 0.2417, 0.968], ["O", 0.9461, 0.3073, 0.8471], ["O", 0.8957, 0.7614, 0.8533], ["O", 0.5559, 0.8959, 0.8377]]}, "structure_after_r2scan": {"lattice_angstrom": [[10.88, 0.0, 0.0], [0.0, 10.88, 0.0], [0.0, 0.0, 32.204]], "sites_fractional": [["Si", 0.971, 0.9765, 0.4221], ["Si", 0.2773, 0.2784, 0.4241], ["Si", 0.0207, 0.5304, 0.4211], ["Si", 0.2321, 0.7259, 0.42], ["Si", 0.5294, 0.0214, 0.4196], ["Si", 0.7264, 0.2317, 0.4227], ["Si", 0.4694, 0.4956, 0.4207], ["Si", 0.7567, 0.7821, 0.4209], ["Si", 0.1254, 0.3772, 0.3824], ["Si", 0.3764, 0.1293, 0.3824], ["Si", 0.1228, 0.8763, 0.3822], ["Si", 0.3673, 0.6249, 0.375], ["Si", 0.6222, 0.3821, 0.3834], ["Si", 0.8722, 0.1266, 0.3811], ["Si", 0.6276, 0.8841, 0.375], ["Si", 0.8693, 0.6314, 0.3822], ["Si", 0.0007, 0.251, 0.3393], ["Si", 0.2507, 0.0014, 0.3397], ["Si", 0.9994, 0.751, 0.3384], ["Si", 0.2449, 0.4956, 0.3359], ["Si", 0.5015, 0.2527, 0.3389], ["Si", 0.755, 0.0058, 0.3353], ["Si", 0.5, 0.7514, 0.3369], ["Si", 0.75, 0.5008, 0.3393], ["Si", 0.125, 0.125, 0.2956], ["Si", 0.375, 0.375, 0.2956], ["Si", 0.125, 0.625, 0.2956], ["Si", 0.375, 0.875, 0.2956], ["Si", 0.625, 0.125, 0.2956], ["Si", 0.875, 0.375, 0.2956], ["Si", 0.625, 0.625, 0.2956], ["Si", 0.875, 0.875, 0.2956], ["Si", 0.0, 0.0, 0.2534], ["Si", 0.25, 0.25, 0.2534], ["Si", 0.0, 0.5, 0.2534], ["Si", 0.25, 0.75, 0.2534], ["Si", 0.5, 0.0, 0.2534], ["Si", 0.75, 0.25, 0.2534], ["Si", 0.5, 0.5, 0.2534], ["Si", 0.75, 0.75, 0.2534], ["Si", 0.125, 0.375, 0.2111], ["Si", 0.375, 0.125, 0.2111], ["Si", 0.125, 0.875, 0.2111], ["Si", 0.375, 0.625, 0.2111], ["Si", 0.625, 0.375, 0.2111], ["Si", 0.875, 0.125, 0.2111], ["Si", 0.625, 0.875, 0.2111], ["Si", 0.875, 0.625, 0.2111], ["Si", 0.0, 0.25, 0.1689], ["Si", 0.25, 0.0, 0.1689], ["Si", 0.0, 0.75, 0.1689], ["Si", 0.25, 0.5, 0.1689], ["Si", 0.5, 0.25, 0.1689], ["Si", 0.75, 0.0, 0.1689], ["Si", 0.5, 0.75, 0.1689], ["Si", 0.75, 0.5, 0.1689], ["Si", 0.125, 0.125, 0.1267], ["Si", 0.375, 0.375, 0.1267], ["Si", 0.125, 0.625, 0.1267], ["Si", 0.375, 0.875, 0.1267], ["Si", 0.625, 0.125, 0.1267], ["Si", 0.875, 0.375, 0.1267], ["Si", 0.625, 0.625, 0.1267], ["Si", 0.875, 0.875, 0.1267], ["Si", 0.0014, 0.998, 0.084], ["Si", 0.25, 0.2496, 0.0825], ["Si", 0.0059, 0.4949, 0.0842], ["Si", 0.2498, 0.7464, 0.0851], ["Si", 0.5021, 0.9988, 0.0834], ["Si", 0.7528, 0.247, 0.0868], ["Si", 0.4999, 0.4996, 0.0846], ["Si", 0.752, 0.7491, 0.0834], ["Si", 0.1268, 0.372, 0.0377], ["Si", 0.3748, 0.1237, 0.0402], ["Si", 0.119, 0.8638, 0.0423], ["Si", 0.3733, 0.6215, 0.0421], ["Si", 0.6278, 0.3706, 0.0459], ["Si", 0.8789, 0.1287, 0.0433], ["Si", 0.6288, 0.8727, 0.0395], ["Si", 0.8796, 0.6201, 0.0434], ["Si", 0.9709, 0.2728, 0.9977], ["Si", 0.2664, 0.9676, 0.0046], ["Si", 0.0214, 0.7151, 0.9985], ["Si", 0.2356, 0.5183, 0.9973], ["Si", 0.5298, 0.2293, 0.003], ["Si", 0.7373, 0.0265, 0.0022], ["Si", 0.473, 0.7692, 0.002], ["Si", 0.7686, 0.4764, 0.0054], ["O", 0.9576, 0.4783, 0.4639], ["O", 0.31, 0.6976, 0.6103], ["O", 0.6789, 0.3174, 0.8284], ["O", 0.8249, 0.4477, 0.7448], ["O", 0.0114, 0.2053, 0.9536], ["Nb", 0.8767, 0.3853, 0.5053], ["O", 0.1439, 0.7119, 0.5447], ["O", 0.6262, 0.1264, 0.4371], ["O", 0.5761, 0.0805, 0.8992], ["O", 0.304, 0.4728, 0.9545], ["O", 0.5881, 0.6074, 0.8718], ["Nb", 0.1146, 0.3923, 0.8462], ["O", 0.8668, 0.8745, 0.4356], ["O", 0.6863, 0.5439, 0.9703], ["Nb", 0.5294, 0.7239, 0.7371], ["O", 0.5394, 0.6906, 0.794], ["O", 0.0099, 0.0973, 0.6121], ["Nb", 0.1903, 0.6262, 0.7805], ["Nb", 0.0301, 0.7262, 0.6809], ["O", 0.2403, 0.7443, 0.8155], ["Nb", 0.4929, 0.761, 0.4756], ["O", 0.491, 0.424, 0.7793], ["O", 0.6088, 0.5973, 0.7126], ["O", 0.8148, 0.5786, 0.9058], ["O", 0.9943, 0.2725, 0.6723], ["O", 0.1292, 0.6184, 0.9833], ["O", 0.0596, 0.7143, 0.7534], ["O", 0.231, 0.2228, 0.4675], ["Nb", 0.1674, 0.147, 0.9312], ["O", 0.3331, 0.613, 0.7457], ["O", 0.0678, 0.9271, 0.8065], ["O", 0.1907, 0.8182, 0.6786], ["O", 0.4617, 0.1547, 0.8212], ["Nb", 0.9481, 0.8858, 0.7637], ["O", 0.7023, 0.7987, 0.9056], ["O", 0.7924, 0.5671, 0.8174], ["Tm", 0.7589, 0.5022, 0.6829], ["O", 0.3036, 0.9977, 0.8205], ["O", 0.181, 0.997, 0.5509], ["Nb", 0.3041, 0.6661, 0.6646], ["O", 0.4651, 0.7766, 0.5308], ["O", 0.3772, 0.3861, 0.4361], ["O", 0.6239, 0.861, 0.7337], ["Tm", 0.3611, 0.4162, 0.724], ["O", 0.4906, 0.9334, 0.4587], ["O", 0.8337, 0.0629, 0.8649], ["O", 0.8001, 0.007, 0.956], ["O", 0.1753, 0.3315, 0.8946], ["O", 0.2496, 0.4948, 0.8205], ["O", 0.1774, 0.2296, 0.8175], ["Tm", 0.333, 0.382, 0.6141], ["Nb", 0.0647, 0.6007, 0.5769], ["Nb", 0.4551, 0.0158, 0.8622], ["Nb", 0.961, 0.6806, 0.8985], ["O", 0.7681, 0.2716, 0.9116], ["Tm", 0.1129, 0.1357, 0.5058], ["O", 0.9566, 0.7506, 0.9536], ["O", 0.6373, 0.1948, 0.7477], ["O", 0.7843, 0.0616, 0.6636], ["Nb", 0.1866, 0.8915, 0.8581], ["O", 0.3037, 0.9464, 0.6171], ["O", 0.0394, 0.5178, 0.7933], ["Nb", 0.89, 0.5798, 0.7701], ["O", 0.4961, 0.2953, 0.9584], ["O", 0.1063, 0.0385, 0.8779], ["Nb", 0.1822, 0.0747, 0.6044], ["O", 0.6687, 0.7539, 0.4611], ["O", 0.9658, 0.8808, 0.7054], ["O", 0.4959, 0.5861, 0.4604], ["Nb", 0.6888, 0.3783, 0.5951], ["Nb", 0.3645, 0.3315, 0.9232], ["Nb", 0.8671, 0.1822, 0.6367], ["O", 0.6321, 0.1278, 0.9877], ["O", 0.0243, 0.5226, 0.8751], ["Tm", 0.9833, 0.1113, 0.8256], ["O", 0.2001, 0.0875, 0.6689], ["O", 0.3021, 0.9885, 0.7391], ["O", 0.9817, 0.2706, 0.5239], ["O", 0.2474, 0.219, 0.5879], ["O", 0.7205, 0.5288, 0.6184], ["Tm", 0.6472, 0.0405, 0.7087], ["O", 0.8935, 0.6349, 0.7035], ["O", 0.1704, 0.3873, 0.7352], ["O", 0.3726, 0.8735, 0.989], ["O", 0.3765, 0.2302, 0.7518], ["O", 0.8704, 0.3802, 0.9857], ["O", 0.5228, 0.3545, 0.5984], ["O", 0.8701, 0.0305, 0.7733], ["O", 0.193, 0.0035, 0.9613], ["O", 0.4763, 0.0317, 0.6783], ["O", 0.8283, 0.7665, 0.7769], ["Tm", 0.4467, 0.542, 0.8303], ["O", 0.1755, 0.4858, 0.5948], ["Nb", 0.274, 0.1266, 0.7811], ["O", 0.1217, 0.1397, 0.7471], ["O", 0.4319, 0.4034, 0.877], ["Nb", 0.5632, 0.2685, 0.7921], ["O", 0.7566, 0.3221, 0.6548], ["O", 0.7885, 0.2907, 0.4648], ["O", 0.3929, 0.517, 0.6656], ["O", 0.3328, 0.1619, 0.9001], ["O", 0.731, 0.411, 0.539], ["Nb", 0.745, 0.1073, 0.9103], ["Nb", 0.1394, 0.2519, 0.7014], ["O", 0.0244, 0.0321, 0.4644], ["Tm", 0.7009, 0.7559, 0.8367], ["O", 0.512, 0.7136, 0.9566], ["Nb", 0.3231, 0.9618, 0.6828], ["O", 0.2856, 0.3044, 0.6722], ["O", 0.3384, 0.9017, 0.8872], ["O", 0.1269, 0.6279, 0.4362], ["O", 0.9495, 0.518, 0.5473], ["O", 0.4175, 0.7846, 0.6913], ["O", 0.1253, 0.7625, 0.8884], ["O", 0.9988, 0.7004, 0.6245], ["O", 0.1493, 0.5933, 0.6815], ["O", 0.7917, 0.2208, 0.5872], ["Nb", 0.6453, 0.6546, 0.9249], ["O", 0.3164, 0.7652, 0.4601], ["Tm", 0.8131, 0.415, 0.8667], ["Tm", 0.2949, 0.8279, 0.5594], ["O", 0.2492, 0.2423, 0.968], ["O", 0.9607, 0.3077, 0.8396], ["O", 0.8971, 0.7732, 0.8582], ["O", 0.5602, 0.9106, 0.8382]]}, "definitions": "The barrier for holes is the channel's valence edge less the insulator's, and that for electrons is the insulator's conduction edge less the channel's. By our own rule, the glass's valence edge passes over one filled level for every 20 anions, which in oxides usually puts it 0.2 to 0.7 eV under the highest, and with nitrogen can put it further. Its conduction edge passes over up to as many empty levels that are spread over fewer than ten atoms.", "notes_on_the_results": {"why_null": "Most of this design's stacks have no gap, so charge can cross their interfaces and pin the line-up. The mean barriers are left null, as are those of each stack with no gap."}, "run_times": ["r²SCAN and HSE06 on the channel's crystal in our DFT code (8 atoms): 26 s on 16 vCPUs (Intel Xeon).", "melt, quench and vibrations of the glass with PET-MAD, 6 runs (96 atoms): 932 to 2,801 s each on 4 vCPUs (AMD EPYC, Intel Xeon).", "r²SCAN relaxation of the glass in our DFT code, 6 runs (96 atoms): 214 to 690 s each on 16 vCPUs (AMD EPYC, Intel Xeon).", "levels of the glass in our DFT code, once with HSE06 and twice with dielectric-dependent PBE0, 6 runs (96 atoms): 228 to 681 s each on 16 vCPUs (AMD EPYC).", "melt and quench of the insulator on the channel with PET-MAD, 10 runs (213 atoms): 555 to 1,135 s each on 16 vCPUs (AMD EPYC, Intel Xeon).", "r²SCAN relaxation of the stack in our DFT code, 10 runs (213 atoms): 129 to 324 s each on 16 vCPUs (AMD EPYC, Intel Xeon)."]}